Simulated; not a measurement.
{"formula": "MoRh3Ga2", "space_group": "P4/mmm", "property": "electric field gradients and quadrupole couplings", "method": {"name": "r²SCAN", "program": "dft", "known_error": "In our tests on 74 crystals, 83 quadrupole couplings of various elements lay typically 10% from the measured ones, and within 25% four times in five, though small ones can be far off."}, "notes": ["The gradients are for atoms at rest. Vzz is the tensor's principal value of largest size. A coupling is the size of eQVzz/h, for the isotope's tabulated quadrupole moment Q (Stone, IAEA, INDC(NDS)-0833, 2021). A site's number counts its element's sites in the structure's order."], "caution": "Some of these results are doubtful; see the notes after them.", "structure": {"cell": {"a": 2.861, "c": 10.131}, "sites": [["Mo", "1a", 0, 0, 0], ["Rh", "1d", 0.5, 0.5, 0.5], ["Rh", "2h", 0.5, 0.5, 0.1836], ["Ga", "2g", 0, 0, 0.3412]], "relaxed_in": "r²SCAN", "starting_structure": "a calculated one from the Alexandria database"}, "values": {"sites": {"Mo": {"Vzz_1e21_V_per_m2": 3.09, "asymmetry": 0.0, "isotope": "95Mo", "quadrupole_coupling_size_MHz": 1.64, "highest_NQR_line_MHz": 0.493}, "Rh1": {"Vzz_1e21_V_per_m2": 5.17, "asymmetry": 0.0}, "Rh2": {"Vzz_1e21_V_per_m2": 1.36, "asymmetry": 0.0}, "Ga": {"Vzz_1e21_V_per_m2": -1.79, "asymmetry": 0.0, "Vzz_axis": "along c", "isotope": "69Ga", "quadrupole_coupling_size_MHz": 7.41, "highest_NQR_line_MHz": 3.71}}}, "ground_state": {"method": "r²SCAN", "program": "dft", "energy_above_hull_meV_per_atom": 16, "magnetic_order": "none"}, "notes_on_the_results": {"notes": ["By Löwdin's projections, Ga's p orbital along the axis of Vzz holds 0.79 electrons, and the two across it 0.72 each on average. These counts move charge from anions to cations, so they compare only between sites with like neighbours, and to about 0.03 electron. In our tests an imbalance of under 0.2 electron followed the gradient poorly.", "At Mo, Rh1 and Rh2, a coarser mesh of k-points may change the gradient by up to a quarter, or by 0.04 × 10²¹ V/m² where it is small."]}, "run_times": {"this_property": ["r²SCAN single point with electric field gradients (6 atoms, 4,704 k-points): 12 s on 16 vCPUs (AMD EPYC).", "r²SCAN single point with electric field gradients (6 atoms, 2,312 k-points): 21 s on 4 vCPUs (AMD EPYC).", "r²SCAN single point (6 atoms, 1,014 k-points): 16 s on 4 vCPUs (AMD EPYC).", "Together these used 5.7 vCPU-minutes."]}}